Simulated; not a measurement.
{"formula": "Sr2AgZn3Ge4", "space_group": "P-4m2", "property": "relaxed structure and formation energy", "method": {"name": "r²SCAN", "program": "dft", "known_error": "On alloys and other crystals with few anions or none in our tests, it missed measured formation enthalpies by 0.05 eV per atom and volumes by 1.5% on average. Its competing phases and elements may have used any of our builds. Put on one zero, their energies agreed within 0.13 meV per atom in nine of ten, but about one magnetic run in fifty ended in another state."}, "notes": ["A learned potential took the relaxation's first steps, and DFT finished it. No distortion of lower symmetry was looked for, except any that an order of spins or orbitals brings, so the crystal may be unstable against one.", "The hull is built from a list of measured and predicted phases of these elements, in the same method. Most of those were relaxed by a learned potential and then loosely by DFT, which in a few left the potential's cell as it was.", "In our tests the cohesive energies of 22 transition metals missed by 0.4 eV per atom on average, and a compound carries its elements' errors in proportion.", "The states at the Fermi level are averaged over about 0.1 eV.", "A label such as Zn1 counts that element's sites, in the structure's order.", "The formation energy is relative to fcc Sr (ferromagnetic in r²SCAN, unlike the real metal; the moments lower that metal by about 8 meV per Sr atom), fcc Ag, hcp Zn and diamond Ge.", "Our list of phases has no other structure of this formula, so none was compared."], "structure": {"cell": {"a": 4.38, "c": 10.727}, "sites": [["Sr", "2g", 0, 0.5, 0.2505], ["Ag", "1a", 0, 0, 0], ["Zn", "1b", 0.5, 0.5, 0], ["Zn", "2g", 0, 0.5, 0.6322], ["Ge", "1c", 0.5, 0.5, 0.5], ["Ge", "1d", 0, 0, 0.5], ["Ge", "2g", 0, 0.5, 0.8632]], "relaxed_in": "r²SCAN", "before_relaxation": {"source": "a calculated one from the Alexandria database", "space_group": "P-4m2", "cell": {"a": 4.433, "c": 10.803}, "sites": [["Sr", "2g", 0, 0.5, 0.2487], ["Ag", "1a", 0, 0, 0], ["Zn", "1b", 0.5, 0.5, 0], ["Zn", "2g", 0, 0.5, 0.633], ["Ge", "1c", 0.5, 0.5, 0.5], ["Ge", "1d", 0, 0, 0.5], ["Ge", "2g", 0, 0.5, 0.8641]]}}, "values": {"formation_energy_eV_per_atom": -0.385, "energy_above_hull_meV_per_atom": 26, "cohesive_energy_eV_per_atom": 3.02, "band_gap_eV": 0.0, "states_at_fermi_level_per_eV_per_atom": 0.29, "unenhanced_sommerfeld_coefficient_mJ_per_K2_per_mol_of_atoms": 0.67, "density_g_per_cm3": 6.21, "volume_Å3_per_atom": 20.58, "magnetic_order": "none", "dimensions_of_bonding": 3, "is_polar": false, "nearest_neighbours_Å": {"Zn–Ge": 2.48, "Ag–Ge": 2.64, "Sr–Ge": 3.33}, "neighbours": {"Sr": "8 Ge (4 at 3.33 and 4 at 3.46 Å), 6 Zn (4 at 3.34 and 2 at 3.47 Å) and 2 Ag at 3.47 Å", "Ag": "4 Ge at 2.64 Å, 4 Zn at 3.10 Å and 4 Sr at 3.47 Å", "Zn1": "4 Ge at 2.64 Å, 4 Ag at 3.10 Å and 4 Sr at 3.47 Å", "Zn2": "5 Ge (1 at 2.48 and 4 at 2.61 Å) and 4 Sr at 3.34 Å", "Ge1 and Ge2": "4 Zn at 2.61 Å, 4 Ge at 3.10 Å and 4 Sr at 3.46 Å [distorted cuboctahedron]", "Ge3": "3 Zn (1 at 2.48 and 2 at 2.64 Å), 2 Ag at 2.64 Å and 4 Sr at 3.33 Å"}, "lowest_mixture_of_other_formulas": [{"formula": "SrZn2Ge2", "space_group": "I4/mmm", "share_of_atoms": 0.5, "formation_energy_eV_per_atom": -0.42, "structure_is_from": "the Materials Project"}, {"formula": "SrAgZnGe2", "space_group": "I-4m2", "share_of_atoms": 0.5, "formation_energy_eV_per_atom": -0.403, "structure_is_from": "Alexandria"}], "energy_above_that_mixture_meV_per_atom": 26}, "notes_on_the_results": {"notes": ["No lower state came from starting with parallel spins."]}, "run_times": {"relaxation_and_ground_state": ["The learned potential PET-MAD, first guess at the structure, which DFT may not use (10 atoms): 12 s on 4 vCPUs (AMD EPYC).", "r²SCAN single point, 5 runs (10 atoms): from 12 s (192 k-points, light settings) to 26 s (432 k-points) on 4 vCPUs (AMD EPYC), summing to 98 s.", "r²SCAN relaxation (10 atoms, 196 k-points, 4 steps): 8 s on 16 vCPUs (AMD EPYC).", "r²SCAN single point with band energies (10 atoms, 256 k-points, bands at 121 k-points): 14 s on 16 vCPUs (AMD EPYC).", "Together these used 13 vCPU-minutes."]}}